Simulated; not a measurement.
{"material": "amorphous SiO₂/largely crystalline HfO₂ with an oxide layer of 75% Ag and 25% C", "family": "dipole layers between amorphous silica and largely crystalline hafnia", "design": {"dopant": "C", "codopant": "Ag", "share": 75}, "added_cations_1e14_per_cm2": {"Ag": 5.44, "C": 1.81}, "method": "Learned potentials made this structure. NEP89 quenched the two films, and PET-MAD relaxed them, and then, with every mass set to 25 u, melted the middle of the stack at 5000 K, held it at 3200 K for 4.5 ps, cooled it to 1400 K in 9 ps and then to 100 K, and relaxed it. r²SCAN at 500 eV (PAW, Γ point, dipole correction) then relaxed it for up to 12 steps, towards 0.12 eV/Å. Atoms tagged 0 stayed where the potentials put them, and those tagged 2 moved as one body. The undoped stacks' and crystalline oxides' values were calculated beforehand in the DFT code, with the same PAW files. A threshold shift is the vacuum step of a blank, which is the same stack with a layer of HfO₂, less this stack's. In trials with C alone, no chain of bonds joined the silica to the hafnia in 12 of 16 cells. The shift of such a cell is that of two separate faces with the oxide between them, and not of a bonded gate stack. About half of the carbon was free CO₂.", "check_against_measurements": "This method missed its check: for six elements, differences between mean shifts were 0.32 V off, where 0.25 was allowed and predicting no change gives 0.44. That supports a large change's direction, and not its size. The other quantities are unchecked. No measured shift was compared for Ag. No measured shift was compared for C.", "limits": "There is no silicon channel, gate metal or fixed charge, and the layer was put at the interface by hand. The potentials have no explicit long-range electrostatics. PET-MAD's energies favour large dipoles more than r²SCAN's do, so it probably exaggerates differences between layers. The slab's free faces can set its gap. The melt's height is fixed by an assumed volume for each oxide, which the added thickness mostly repeats.", "note": "This is one small glass. Its step scatters from glass to glass by 0.6 to 1.2 V, depending on the layer, so only the mean of many is a prediction. A state's shares are as the DFT code divides it among the atoms, and another division would give other shares.", "zero_of_the_shifts": "The blank only adds HfO₂ to HfO₂, which should shift nothing, yet its vacuum step lies 0.26 ± 0.05 V from that of the stack with no layer, for an unknown cause. So the zero of these shifts is unsure by about that much, and those from the blank were mostly more negative than the measured ones.", "threshold_shift_of_all_cells_V": {"mean": -0.906, "standard_error": 0.093, "cells": 125, "mean_from_the_stack_with_no_layer": -0.631}, "r2SCAN": {"vacuum_step_hafnia_less_silica_eV": -0.571, "slab_gap_eV": 2.268, "highest_filled_state_shares": {"Si": 0.0, "O": 0.37, "Hf": 0.03, "C": 0.0, "Ag": 0.59}, "lowest_empty_state_shares": {"Si": 0.04, "O": 0.39, "Hf": 0.02, "C": 0.0, "Ag": 0.54}, "threshold_shift_V": -0.902, "largest_force_left_eV_per_angstrom": 1.16, "dopants": {"Ag": {"effective_coordination_number": 2.29, "oxygen_bond_angstrom": 2.199, "share_of_its_oxygens_on_Si": 0.42, "share_of_its_oxygens_on_Hf": 0.67}, "C": {"effective_coordination_number": 2.39, "oxygen_bond_angstrom": 1.22, "share_of_its_oxygens_on_Si": 0.2, "share_of_its_oxygens_on_Hf": 0.4}}, "Si_O_Si_bridges": 45, "oxygens_on_one_Si": 6, "O_O_bonds": 0}, "structure_from_the_learned_potentials": {"cell_angstrom": [10.5, 10.5, 29.0], "elements": "Si Si O O O O O Si O O Si O O O Si O O O Si O O Si Si O O O O Si O O O O Si O Si O Si O Si O O O O O Si O Si Si Si O O Si Si O O O O O O Si O O O O O Si O Si Si O Si O O O O Hf O Hf Hf Hf O O O O O O Hf Hf Hf O O O Hf Hf Hf O O O O O Hf O O O O Hf Hf O O Hf O Hf O O O Hf Hf O O O Hf Hf O O Hf O Hf Hf O Hf O Hf O O O O O O O O O O O O O C O O O Ag O Ag Ag Ag Ag Ag C O O", "tags": "000111010100000011001001000110110001111011011111100000000101101100010110222122122112112112122112112122221111222212121212121111222122111111112222111111111111111", "positions_angstrom": [[7.484, 8.54, 6.2], [7.099, 0.85, 6.189], [1.597, 6.34, 5.858], [5.148, 0.393, 12.132], [0.894, 8.458, 15.23], [8.274, 9.148, 11.208], [4.735, 9.194, 8.867], [1.654, 7.843, 11.01], [6.748, 2.186, 5.322], [10.441, 0.496, 11.008], [2.865, 2.581, 6.325], [6.34, 3.605, 7.433], [8.898, 7.745, 6.247], [1.711, 3.65, 5.888], [1.023, 4.974, 6.499], [5.766, 0.5, 7.088], [4.277, 1.488, 14.391], [8.142, 4.542, 11.909], [5.43, 6.338, 5.964], [4.28, 2.982, 5.685], [6.746, 2.358, 11.135], [6.027, 9.98, 8.339], [9.657, 0.68, 8.019], [10.114, 2.949, 11.417], [5.428, 6.012, 7.579], [2.886, 7.628, 7.815], [1.308, 4.886, 8.101], [4.142, 5.113, 11.282], [1.676, 6.454, 10.173], [9.919, 5.189, 6.308], [6.485, 0.245, 9.7], [0.2, 5.259, 12.606], [6.574, 5.019, 8.215], [10.076, 2.051, 8.813], [5.82, 3.424, 5.892], [1.825, 2.311, 10.207], [5.673, 1.163, 10.802], [4.586, 6.633, 11.019], [1.711, 5.742, 13.011], [6.456, 7.503, 5.534], [5.432, 4.392, 12.042], [9.94, 5.131, 10.06], [7.07, 8.876, 7.748], [1.989, 5.931, 14.568], [6.765, 3.975, 11.232], [6.635, 4.717, 9.78], [9.731, 4.5, 11.536], [4.78, 0.028, 13.729], [9.65, 9.625, 10.569], [3.097, 2.569, 7.924], [2.08, 8.963, 5.728], [1.762, 10.338, 6.559], [2.645, 7.499, 6.21], [8.332, 1.097, 7.208], [2.472, 10.2, 8.003], [7.482, 9.965, 5.388], [10.321, 6.966, 8.258], [2.657, 8.852, 10.27], [4.007, 6.961, 5.521], [0.579, 5.854, 9.175], [4.375, 1.716, 10.024], [2.395, 1.121, 5.804], [9.429, 9.904, 8.977], [3.73, 4.227, 9.953], [0.201, 0.15, 6.888], [9.241, 6.435, 7.137], [7.943, 5.784, 7.828], [0.261, 1.942, 10.34], [3.154, 8.936, 8.736], [0.173, 8.419, 10.92], [3.233, 2.738, 9.523], [5.884, 4.93, 5.236], [5.597, 4.226, 21.748], [5.6, 7.727, 21.741], [8.125, 0.733, 21.942], [0.068, 7.597, 19.625], [8.122, 7.731, 21.939], [4.341, 0.727, 23.325], [2.742, 2.213, 18.193], [9.59, 4.229, 23.337], [2.871, 7.724, 21.932], [6.124, 10.059, 14.463], [1.766, 4.115, 18.064], [0.35, 0.74, 21.744], [3.215, 7.415, 16.846], [4.512, 5.668, 18.31], [4.342, 4.225, 23.33], [8.069, 2.396, 18.491], [5.368, 0.944, 19.666], [5.631, 2.479, 23.705], [6.85, 4.096, 18.094], [0.346, 4.227, 21.754], [9.591, 7.73, 23.326], [2.713, 7.838, 14.822], [5.554, 4.383, 19.576], [3.191, 2.473, 23.76], [0.987, 9.429, 19.957], [6.889, 5.867, 20.025], [0.382, 9.482, 23.688], [9.637, 5.8, 19.939], [1.759, 9.478, 22.221], [0.349, 7.726, 21.743], [2.875, 0.73, 21.934], [3.192, 9.475, 23.746], [1.736, 6.024, 20.033], [0.198, 0.78, 19.597], [8.166, 5.759, 18.473], [9.503, 2.476, 19.928], [8.441, 5.985, 23.758], [9.594, 0.731, 23.328], [5.602, 0.737, 21.746], [1.755, 2.477, 22.234], [7.449, 6.55, 16.767], [5.63, 9.478, 23.692], [4.315, 2.814, 19.373], [7.007, 5.979, 22.23], [0.238, 4.102, 19.6], [8.122, 4.23, 21.951], [3.577, 9.453, 13.935], [3.192, 5.98, 23.756], [5.431, 6.966, 16.772], [7.009, 9.482, 22.229], [1.551, 2.418, 20.062], [0.731, 7.007, 17.862], [7.452, 9.515, 18.339], [6.784, 2.529, 20.114], [4.34, 7.724, 23.32], [1.754, 5.974, 22.233], [8.444, 9.48, 23.757], [2.42, 5.992, 18.127], [0.381, 5.982, 23.704], [7.007, 2.481, 22.236], [4.785, 6.989, 14.971], [8.745, 7.977, 18.78], [2.861, 4.892, 12.279], [3.616, 0.464, 18.919], [5.866, 8.721, 17.46], [8.313, 2.394, 16.12], [6.572, 0.963, 18.055], [9.014, 0.422, 18.488], [8.443, 2.48, 23.764], [5.63, 5.978, 23.697], [0.383, 2.477, 23.707], [2.871, 4.226, 21.948], [1.081, 1.151, 17.843], [3.216, 1.791, 15.142], [2.063, 1.695, 14.772], [1.965, 7.367, 12.551], [6.635, 9.745, 20.065], [3.054, 9.182, 17.995], [8.753, 4.3, 14.885], [0.945, 10.19, 16.328], [9.531, 7.514, 15.923], [6.478, 7.867, 10.556], [5.509, 7.296, 12.993], [7.411, 9.47, 13.027], [8.539, 3.361, 15.501], [3.552, 2.218, 16.354], [9.35, 4.106, 18.051]]}, "structure_after_r2SCAN": {"cell_angstrom": [10.5, 10.5, 29.0], "elements": "Si Si O O O O O Si O O Si O O O Si O O O Si O O Si Si O O O O Si O O O O Si O Si O Si O Si O O O O O Si O Si Si Si O O Si Si O O O O O O Si O O O O O Si O Si Si O Si O O O O Hf O Hf Hf Hf O O O O O O Hf Hf Hf O O O Hf Hf Hf O O O O O Hf O O O O Hf Hf O O Hf O Hf O O O Hf Hf O O O Hf Hf O O Hf O Hf Hf O Hf O Hf O O O O O O O O O O O O O C O O O Ag O Ag Ag Ag Ag Ag C O O", "tags": "000111010100000011001001000110110001111011011111100000000101101100010110222122122112112112122112112122221111222212121212121111222122111111112222111111111111111", "positions_angstrom": [[7.484, 8.54, 6.2], [7.099, 0.85, 6.189], [1.597, 6.34, 5.858], [5.364, 0.576, 12.118], [0.36, 9.367, 14.399], [8.187, 9.122, 11.221], [4.735, 9.194, 8.867], [1.568, 7.862, 10.89], [6.748, 2.186, 5.322], [10.283, 0.495, 11.046], [2.865, 2.581, 6.325], [6.34, 3.605, 7.433], [8.898, 7.745, 6.247], [1.711, 3.65, 5.888], [1.023, 4.974, 6.499], [5.766, 0.5, 7.088], [4.378, 1.704, 14.35], [8.166, 4.55, 11.924], [5.43, 6.338, 5.964], [4.28, 2.982, 5.685], [6.836, 2.446, 10.991], [6.027, 9.98, 8.339], [9.657, 0.68, 8.019], [10.204, 2.99, 11.411], [5.428, 6.012, 7.579], [2.886, 7.628, 7.815], [1.308, 4.886, 8.101], [4.063, 5.091, 11.341], [1.672, 6.448, 10.137], [9.919, 5.189, 6.308], [6.545, 0.262, 9.66], [0.227, 5.285, 12.63], [6.574, 5.019, 8.215], [10.076, 2.051, 8.813], [5.82, 3.424, 5.892], [1.831, 2.05, 10.187], [5.776, 1.244, 10.71], [4.517, 6.525, 10.765], [1.652, 5.914, 13.159], [6.456, 7.503, 5.534], [5.418, 4.393, 12.022], [9.924, 5.158, 10.075], [7.07, 8.876, 7.748], [1.626, 6.476, 14.665], [6.777, 4.039, 11.222], [6.638, 4.801, 9.787], [9.769, 4.522, 11.556], [4.629, 0.247, 13.562], [9.542, 9.621, 10.557], [3.097, 2.569, 7.924], [2.08, 8.963, 5.728], [1.762, 10.338, 6.559], [2.645, 7.499, 6.21], [8.332, 1.097, 7.208], [2.472, 10.2, 8.003], [7.482, 9.965, 5.388], [10.321, 6.966, 8.258], [2.622, 8.877, 10.253], [4.007, 6.961, 5.521], [0.564, 5.842, 9.165], [4.436, 1.711, 9.963], [2.395, 1.121, 5.804], [9.372, 9.913, 8.966], [3.516, 4.12, 10.132], [0.201, 0.15, 6.888], [9.241, 6.435, 7.137], [7.943, 5.784, 7.828], [0.232, 1.896, 10.354], [3.154, 8.936, 8.736], [0.088, 8.411, 10.794], [3.191, 2.645, 9.538], [5.884, 4.93, 5.236], [5.15, 5.45, 20.958], [5.152, 8.951, 20.952], [7.678, 1.957, 21.153], [-0.306, 8.79, 18.815], [7.675, 8.955, 21.15], [3.894, 1.951, 22.536], [2.306, 3.371, 17.436], [9.143, 5.453, 22.548], [2.424, 8.948, 21.143], [5.665, 9.795, 14.437], [1.328, 5.22, 17.294], [-0.097, 1.964, 20.954], [2.791, 8.716, 16.205], [4.101, 6.886, 17.488], [3.895, 5.449, 22.541], [7.643, 3.604, 17.712], [4.962, 2.166, 18.888], [5.184, 3.703, 22.916], [6.444, 5.324, 17.314], [-0.101, 5.451, 20.965], [9.144, 8.954, 22.537], [2.16, 8.613, 14.271], [5.121, 5.609, 18.763], [2.744, 3.697, 22.97], [0.574, 10.628, 19.179], [6.445, 7.094, 19.251], [-0.065, 10.706, 22.899], [9.221, 7.021, 19.18], [1.312, 10.702, 21.432], [-0.099, 8.95, 20.954], [2.428, 1.954, 21.145], [2.745, 10.699, 22.957], [1.329, 7.198, 19.19], [-0.236, 1.965, 18.793], [7.75, 6.998, 17.751], [9.077, 3.685, 19.128], [7.994, 7.209, 22.969], [9.147, 1.955, 22.539], [5.154, 1.961, 20.956], [1.308, 3.701, 21.444], [7.02, 7.818, 16.041], [5.183, 10.702, 22.903], [3.905, 4.034, 18.537], [6.56, 7.203, 21.441], [-0.183, 5.311, 18.815], [7.675, 5.454, 21.162], [3.201, 10.014, 13.358], [2.745, 7.204, 22.967], [5.026, 8.239, 16.017], [6.562, 10.706, 21.44], [1.112, 3.596, 19.269], [0.296, 8.142, 17.04], [7.017, 10.708, 17.585], [6.357, 3.752, 19.32], [3.892, 8.948, 22.531], [1.307, 7.198, 21.444], [7.996, 10.704, 22.968], [1.98, 7.103, 17.243], [-0.066, 7.206, 22.915], [6.56, 3.705, 21.446], [4.102, 7.58, 14.409], [8.362, 9.196, 18.009], [2.908, 5.099, 12.534], [3.151, 1.688, 18.31], [5.305, 9.886, 17.084], [7.938, 3.762, 15.258], [6.15, 2.164, 17.257], [8.596, 1.651, 17.668], [7.996, 3.704, 22.975], [5.183, 7.202, 22.908], [-0.064, 3.701, 22.918], [2.424, 5.45, 21.159], [0.705, 2.231, 17.041], [3.195, 2.31, 14.64], [2.168, 2.113, 14.022], [1.853, 7.467, 12.44], [6.304, 11.021, 19.328], [2.674, 10.428, 17.362], [8.501, 5.884, 14.484], [0.524, 11.183, 15.518], [8.994, 8.635, 15.196], [6.633, 7.648, 10.415], [5.055, 7.589, 12.559], [7.235, 9.312, 13.077], [8.229, 4.84, 14.89], [3.277, 3.121, 15.659], [8.931, 5.338, 17.284]]}, "run_times": ["melt and quench of 2 cells with the learned potential PET-MAD, 64 runs (159 atoms): 2,135 to 7,452 s each on 4 vCPUs (AMD EPYC, Intel Xeon).", "r²SCAN relaxation, 126 runs (159 atoms): 114 to 886 s each on 16 vCPUs (AMD EPYC, Intel Xeon).", "HSE06 single point, 4 runs (159 atoms): 567 to 666 s each on 16 vCPUs (AMD EPYC, Intel Xeon)."]}